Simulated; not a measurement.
{"formula": "PdCu", "space_group": "R-3m", "property": "plasma frequency and Fermi velocity", "method": {"name": "r²SCAN", "program": "The DFT code and BoltzTraP2 26.3.1", "known_error": "In our tests on 28 metals, its plasma frequencies missed the measured ones by 13% in the median and were mostly too high, most of all in the magnets Fe and FeSn, at 1.7 and 2.6 times the measured."}, "notes": ["BoltzTraP2 interpolated the bands from 2128 irreducible k-points. The sums over the Fermi surface are at 300 K, without spin–orbit coupling. The plasma frequency is Drude's, unscreened. All electrons are taken to have one mean free path λ, which isn't calculated. Correlations that make electrons heavier are left out."], "structure": {"cell": {"a": 2.706, "c": 12.644}, "sites": [["Pd", "3a", 0, 0, 0], ["Cu", "3b", 0, 0, 0.5]], "relaxed_in": "r²SCAN", "starting_structure": "a calculated one from the Alexandria database"}, "values": {"plasma_frequency_eV": 6.66, "rms_fermi_velocity_1e5_m_per_s": 7.03, "resistivity_times_mean_free_path_1e-16_ohm_m2": 8.51, "lowest_plasma_frequency_eV": 5.95, "highest_plasma_frequency_eV": 6.99, "resistivity_times_mean_free_path_along_best_axis_1e-16_ohm_m2": 7.31, "resistivity_times_mean_free_path_along_worst_axis_1e-16_ohm_m2": 12.6}, "ground_state": {"method": "r²SCAN", "program": "dft", "energy_above_hull_meV_per_atom": 38, "magnetic_order": "none"}, "notes_on_the_results": {"notes": ["The plasma frequency is 6.99 eV in the ab plane and 5.95 along c, with a root mean square of 6.66. On their own k-mesh, these sums have 0.46 states per eV and atom at the Fermi level.", "The resistivity times λ is 7.31 × 10⁻¹⁶ Ω m² in the ab plane and 12.6 along c, with a harmonic mean of 8.51.", "The remaining notes are on the crystal's structure and ground state.", "The crystal lies 38 meV per atom above another structure of this formula, a measured one (COD 9008813) in space group Pm-3m."]}, "run_times": {"this_property": ["r²SCAN single point with band energies, 5 runs (2 atoms, 2,048 k-points): from 13 s (bands at 290 k-points) to 36 s (bands at 2,128 k-points) on 4 vCPUs (Intel Xeon), summing to 99 s.", "BoltzTraP2, band interpolation and Boltzmann transport, 3 runs (2 atoms, 4 bands): from 6 s (290 irreducible k-points) to 25 s (2,128 irreducible k-points) on 4 vCPUs (AMD EPYC), summing to 40 s.", "Together these used 9.3 vCPU-minutes."]}}